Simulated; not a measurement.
{"formula": "Cs2PbCuF6", "space_group": "Fm-3m", "property": "magnetic ground state among collinear orders", "method": {"name": "r²SCAN", "program": "dft", "known_error": "On insulators without a U in our tests, it told rightly whether a magnet has a net moment or is an antiferromagnet in 124 of 135, missed measured ordered moments by 0.4 μB on average, and gave an order to 9 of 22 that really have none. Its competing phases and elements may have used any of our builds. Put on one zero, their energies agreed within 0.13 meV per atom in nine of ten, but about one magnetic run in fifty ended in another state."}, "notes": ["The moments are spins alone, and a site's is that within a sphere whose radius is about 0.4 of its atom's shortest bond.", "The values with spin–orbit coupling rest on a further run, with no atom moved and the spins started along c. All the others leave it out."], "caution": "Some of these results are doubtful; see the notes after them.", "structure": {"cell": {"a": 8.983}, "sites": [["Cs", "8c", 0.25, 0.25, 0.25], ["Pb", "4a", 0, 0, 0], ["Cu", "4b", 0.5, 0.5, 0.5], ["F", "24e", 0.2715, 0, 0]], "relaxed_in": "r²SCAN", "starting_structure": "a calculated one from the Open Quantum Materials Database"}, "values": {"magnetic_order": "antiferromagnetic", "kind_of_order_is_decided_in_this_method": true, "net_moment_μB_per_formula_unit": 0.0, "site_moments_μB": {"Cu": [0.76, -0.76], "F": [0.06, -0.06, 0.02, -0.02]}, "with_spin_orbit": {"sizes_of_spin_moments_μB": {"Cu": 0.76}}, "without_it_on_the_same_k_points": {"sizes_of_spin_moments_μB": {"Cu": 0.76}}, "list_of_orders_from_another_structure_or_filling": [{"order": "the ground state's order (spins opposed in 2/3 of the Cu–Cu pairs at 6.33 Å)", "energy_meV_per_magnetic_atom": -30}, {"order": "parallel spins", "energy_meV_per_magnetic_atom": 0}, {"order": "spins opposed in half of the Cu–Cu pairs at 6.33 Å", "energy_meV_per_magnetic_atom": 30}, {"order": "no moments", "energy_meV_per_magnetic_atom": 251}]}, "ground_state": {"method": "r²SCAN", "program": "dft", "energy_above_hull_meV_per_atom": 29}, "notes_on_the_results": {"notes": ["By their coarse meshes of k-points, the list's energies can be several meV off.", "Spins are opposed in 2/3 of the Cu–Cu pairs at 6.35 Å and in none at 8.98 Å. The spins form alternating (100) layers, 4.5 Å apart. With its spins parallel, the net moment is 1.00 μB per formula unit, which counts the spin outside the spheres too.", "This is the lowest state found from eight collinear starts. The list's distances and energies, per Cu, are from rougher runs with fewer k-points, on the structure to which parallel spins first relaxed. With the two compared states relaxed and with the full k-points, this state lies 3.3 meV per Cu below parallel spins.", "The starting structure's symmetry leaves electrons in a partly filled degenerate level, which this order's lower symmetry splits. Parallel spins weren't found with the same distortion, so the small difference between the two may hold more than a coupling of the spins.", "In its magnetic order, a distortion strains the crystal by up to 2.8% and shifts atoms by up to 0.09 Å, which is averaged out in the structure that is given. Before that averaging, Cu has 6 F (2 at 1.90 and 4 at 2.13 Å).", "The list is from before parallel spins gained 182 meV per Cu, so its differences hold much of that gain, and aren't couplings of the spins.", "Without a U, the gap in r²SCAN of a compound with moments on an open d shell can be several times too narrow."]}}